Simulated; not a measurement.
{"formula": "La4NiSn3", "space_group": "Pmm2", "property": "band gap", "method": {"name": "HSE06, without phonons or spin–orbit coupling", "program": "dft", "known_error": "In our tests HSE06 closed several narrow gaps, of up to 0.3 eV, and an optical one of 0.75 eV. A zero can also be false where the real crystal has a lower symmetry."}, "caution": "Some of these results are doubtful; see the notes after them.", "structure": {"cell": {"a": 4.526, "b": 4.626, "c": 11.571}, "sites": [["La", "1a", 0, 0, 0], ["La", "1b", 0, 0.5, 0.4576], ["La", "1c", 0.5, 0, 0.6957], ["La", "1d", 0.5, 0.5, 0.2044], ["Ni", "1a", 0, 0, 0.2732], ["Sn", "1b", 0, 0.5, 0.7512], ["Sn", "1c", 0.5, 0, 0.4041], ["Sn", "1d", 0.5, 0.5, 0.9249]], "relaxed_in": "r²SCAN", "starting_structure": "a guess, made by putting other elements into a known structure and scaling its cell"}, "values": {"band_gap_eV": 0.0}, "ground_state": {"method": "r²SCAN", "program": "dft", "energy_above_hull_meV_per_atom": 135, "band_gap_eV": 0.0, "band_gap_with_spin_orbit_eV": 0.0, "magnetic_order": "ferrimagnetic", "kind_of_order_is_decided_in_this_method": false}, "notes_on_the_results": {"notes": ["Neither spin has a gap at the Fermi level in HSE06.", "The moments change markedly in HSE06: one on Ni is 0.82 μB, against 0.01 μB in r²SCAN.", "In a metal a hybrid usually overstates the moments of d electrons, so the larger moment needn't be the right one.", "The remaining notes are on the crystal's structure and ground state.", "The crystal's relaxation moved far from the starting structure.", "The magnetic order is undecided, since the lowest states are too close to rank with confidence. DFT often gives a metal weak moments that the real one lacks, so this one's may not be real."]}, "run_times": {"this_property": ["HSE06 single point with band energies (8 atoms, 72 k-points, bands at 12 k-points, spin-polarised): 4.0 min on 16 vCPUs (Intel Xeon)."]}}